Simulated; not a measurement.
{"formula": "Nb2V5W2", "space_group": "P-1", "property": "plasma frequency and Fermi velocity", "method": {"name": "r²SCAN", "program": "The DFT code and BoltzTraP2 26.3.1", "known_error": "In our tests on 28 metals, its plasma frequencies missed the measured ones by 13% in the median and were mostly too high, most of all in the magnets Fe and FeSn, at 1.7 and 2.6 times the measured."}, "notes": ["BoltzTraP2 interpolated the bands from 9352 irreducible k-points. The sums over the Fermi surface are at 300 K, without spin–orbit coupling. The plasma frequency is Drude's, unscreened. All electrons are taken to have one mean free path λ, which isn't calculated. Correlations that make electrons heavier are left out.", "These are the figures of the magnetic order that is given, and can change much with that order.", "The remaining notes are on the crystal's structure and ground state.", "r²SCAN can give a metal moments that are too large, or that the real one lacks, and can choose the wrong order."], "caution": "Some of these results are doubtful; see the notes after them.", "values": {"plasma_frequency_eV": 3.96, "rms_fermi_velocity_1e5_m_per_s": 2.98, "resistivity_times_mean_free_path_1e-16_ohm_m2": 10.3, "lowest_plasma_frequency_eV": 3.49, "highest_plasma_frequency_eV": 4.42, "resistivity_times_mean_free_path_along_best_axis_1e-16_ohm_m2": 8.4, "resistivity_times_mean_free_path_along_worst_axis_1e-16_ohm_m2": 13.5}, "structure": {"cell": {"a": 2.714, "b": 6.765, "c": 7.545, "alpha": 80.1, "beta": 89.93, "gamma": 82.62}, "sites": [["Nb", "2i", 0.2231, 0.3305, 0.1139], ["V", "1a", 0, 0, 0], ["V", "2i", 0.1105, 0.662, 0.5468], ["V", "2i", 0.4445, 0.665, 0.2357], ["W", "2i", 0.3321, 0.0068, 0.6651]], "relaxed_in": "r²SCAN", "starting_structure": "a calculated one from the Alexandria database"}, "ground_state": {"method": "r²SCAN", "program": "dft", "energy_above_hull_meV_per_atom": 99, "magnetic_order": "antiferromagnetic"}, "notes_on_the_results": {"notes": ["The plasma frequency is 4.42 eV at 27° from a, 3.92 at 21° from [1−10] and 3.49 at 18° from the normal to the ab plane, with a root mean square of 3.96. On their own k-mesh, these sums have 1.02 states per eV and atom at the Fermi level.", "The resistivity times λ is 8.40 × 10⁻¹⁶ Ω m² at 26° from a, 10.3 at 12° from [1−10] and 13.5 at 5° from the normal to the ab plane, with a harmonic mean of 10.3.", "These figures aren't quite converged: between the two densest k-meshes that were used, the lowest, the middle and the highest plasma frequency differ by 0.16, 0.18 and 0.17 eV, and their root mean square by 4%."]}, "run_times": {"this_property": ["r²SCAN single point with band energies, 42 runs (18 atoms, 360 k-points, spin-polarised): from 90 s (bands at 390 k-points) to 5.0 min (bands at 320 k-points) on 16 vCPUs, summing to 2.2 h.", "BoltzTraP2, band interpolation and Boltzmann transport, 4 runs (18 atoms): from 5 s (34 bands, 136 irreducible k-points) to 60 s (36 bands, 3,151 irreducible k-points) on 4 vCPUs (AMD EPYC), summing to 80 s.", "BoltzTraP2, band interpolation and Boltzmann transport (18 atoms, 36 bands, 9,352 irreducible k-points): 3.7 min on 32 vCPUs (AMD EPYC).", "Together these used 37 vCPU-hours."]}}